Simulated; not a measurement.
{"formula": "Sr2InSn3", "space_group": "Cm", "property": "Bader charges", "method": {"name": "r²SCAN, with Bader's analysis of the density", "program": "our DFT code", "known_error": "In our tests on over 100 crystals, our DFT code's and VASP's mean charges of an element differed by 0.01 e in the median, and by about 0.3 e at most, in perchlorates, where our DFT code's match a calculation with all the electrons."}, "notes": ["Sites are numbered by element in the order of the structure's list, and are given only where an element's atoms differ by 0.05 e or more.", "A Bader charge is not an oxidation state: in a salt it's usually smaller, and in an alloy it also counts how the atoms share the space.", "Our own script averages the atoms' charges, and gives any maximum of the density on a bond between two like atoms of a non-metal or metalloid to those atoms.", "Electrons between the atoms, as in an electride, count as an atom's unless the density has a maximum there.", "The values leave out spin–orbit coupling."], "structure": {"cell": {"a": 12.518, "b": 4.747, "c": 7.857, "beta": 127.21}, "sites": [["Sr", "2a", 0, 0, 0], ["Sr", "2a", 0.1291, 0, 0.6305], ["In", "2a", 0.4062, 0, 0.2237], ["Sn", "2a", 0.4087, 0, 0.6145], ["Sn", "2a", 0.7187, 0, 0.4065], ["Sn", "2a", 0.7271, 0, 0.027]], "relaxed_in": "r²SCAN", "starting_structure": "a calculated one from the Alexandria database"}, "values": {"mean_charges_e": {"Sr": 1.34, "In": -0.39, "Sn": -0.76}, "charges_of_unlike_sites_e": {"Sn1": -0.78, "Sn2": -0.65, "Sn3": -0.84}, "mean_basin_volumes_Å3": {"Sr": 21.6, "In": 32.4, "Sn": 36.8}}, "ground_state": {"method": "r²SCAN", "program": "our DFT code", "energy_above_hull_meV_per_atom": 79, "magnetic_order": "none"}, "run_times": {"this_property": ["Our DFT code, r²SCAN single point with Bader charges (6 atoms, 480 k-points): 41 s on 4 vCPUs (AMD EPYC)."]}}